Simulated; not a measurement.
{"formula": "LaTaO4", "space_group": "I4_1/a", "property": "infrared spectrum", "method": {"name": "r²SCAN, from the harmonic vibrations at Γ and the Born charges", "program": "dft", "known_error": "In our tests of r²SCAN on 200 measured infrared and Raman lines of 41 crystals, half of the frequencies were within 1.6% and nine in ten within 7%, soft ones worst, but no intensity was compared with a measurement."}, "notes": ["By symmetry, the optical modes are 3Ag + 5Bg + 5Eg, seen in Raman spectra alone; 4Au + 4Eu, seen in infrared spectra alone; and 3Bu, seen in neither.", "Only a few kinds of bond are examined in naming a mode's motion, so it may also stretch others.", "The lines are at their harmonic, transverse frequencies. Stability away from Γ wasn't calculated. Intensities are areas, averaged over directions and for a mole of the formula as it's written. A relative one has the largest as 100, and is null where symmetry forbids the line. Brackets give the direction of the field that is absorbed. Only the main shares of the kinetic energy are given.", "The values leave out spin–orbit coupling.", "The remaining notes are on the crystal's structure and ground state.", "In a wide-gap oxide of Ti, V, Nb, Ta, Mo or W, the gap in r²SCAN is typically 0 to 15% below the measured edge of absorption, by our tests."], "structure": {"origin_choice": 2, "cell": {"a": 5.408, "c": 11.606}, "sites": [["La", "4a", 0, 0.25, 0.125], ["Ta", "4b", 0, 0.25, 0.625], ["O", "16f", 0.1621, 0.0079, 0.7116]], "relaxed_in": "r²SCAN", "starting_structure": "a calculated one from the Alexandria database"}, "values": {"infrared_active_lines": 8, "strongest_line_cm-1": 648, "its_intensity_km_per_mol": 2780, "total_intensity_km_per_mol": 5728, "highest_polar_longitudinal_frequency_cm-1": 806, "lines": [{"frequency_cm-1": 66, "symmetry": "Bg", "relative_intensity": null, "raman_active": true, "kinetic_energy": "Ta 79%", "motion": "shifts TaO₄ groups"}, {"frequency_cm-1": 111, "symmetry": "Eg", "relative_intensity": null, "raman_active": true, "kinetic_energy": "Ta 56%, La 33%", "motion": "shifts TaO₄ groups"}, {"frequency_cm-1": 123, "symmetry": "Eu (⊥ c)", "relative_intensity": 9, "raman_active": false, "kinetic_energy": "O 89%"}, {"frequency_cm-1": 129, "symmetry": "Au (∥ c)", "relative_intensity": 0, "raman_active": false, "kinetic_energy": "La 50%, Ta 41%"}, {"frequency_cm-1": 145, "symmetry": "Eg", "relative_intensity": null, "raman_active": true, "kinetic_energy": "La 65%, Ta 25%"}, {"frequency_cm-1": 166, "symmetry": "Eu (⊥ c)", "relative_intensity": 14, "raman_active": false, "kinetic_energy": "La 60%, Ta 27%"}, {"frequency_cm-1": 175, "symmetry": "Bg", "relative_intensity": null, "raman_active": true, "kinetic_energy": "La 93%"}, {"frequency_cm-1": 200, "symmetry": "Au (∥ c)", "relative_intensity": 15, "raman_active": false, "kinetic_energy": "O 86%", "motion": "bends TaO₄ groups"}, {"frequency_cm-1": 220, "symmetry": "Ag", "relative_intensity": null, "raman_active": true, "kinetic_energy": "O 100%", "motion": "turns TaO₄ groups"}, {"frequency_cm-1": 255, "symmetry": "Bu", "relative_intensity": null, "raman_active": false, "kinetic_energy": "O 100%", "motion": "turns TaO₄ groups"}, {"frequency_cm-1": 289, "symmetry": "Eg", "relative_intensity": null, "raman_active": true, "kinetic_energy": "O 91%", "motion": "turns TaO₄ groups"}, {"frequency_cm-1": 312, "symmetry": "Eu (⊥ c)", "relative_intensity": 21, "raman_active": false, "kinetic_energy": "O 94%", "motion": "stretches La–O"}, {"frequency_cm-1": 314, "symmetry": "Ag", "relative_intensity": null, "raman_active": true, "kinetic_energy": "O 100%", "motion": "bends TaO₄ groups"}, {"frequency_cm-1": 326, "symmetry": "Bg", "relative_intensity": null, "raman_active": true, "kinetic_energy": "O 95%", "motion": "bends TaO₄ groups"}, {"frequency_cm-1": 388, "symmetry": "Eg", "relative_intensity": null, "raman_active": true, "kinetic_energy": "O 98%", "motion": "bends TaO₄ groups"}, {"frequency_cm-1": 392, "symmetry": "Bg", "relative_intensity": null, "raman_active": true, "kinetic_energy": "O 98%", "motion": "bends TaO₄ groups"}, {"frequency_cm-1": 419, "symmetry": "Au (∥ c)", "relative_intensity": 11, "raman_active": false, "kinetic_energy": "O 97%", "motion": "bends TaO₄ groups"}, {"frequency_cm-1": 486, "symmetry": "Bu", "relative_intensity": null, "raman_active": false, "kinetic_energy": "O 100%", "motion": "bends TaO₄ groups"}, {"frequency_cm-1": 648, "symmetry": "Eu (⊥ c)", "relative_intensity": 100, "raman_active": false, "kinetic_energy": "O 87%", "motion": "stretches Ta–O antisymmetrically"}, {"frequency_cm-1": 654, "symmetry": "Au (∥ c)", "relative_intensity": 36, "raman_active": false, "kinetic_energy": "O 91%", "motion": "stretches Ta–O antisymmetrically"}, {"frequency_cm-1": 670, "symmetry": "Eg", "relative_intensity": null, "raman_active": true, "kinetic_energy": "O 90%", "motion": "stretches Ta–O antisymmetrically"}, {"frequency_cm-1": 691, "symmetry": "Bg", "relative_intensity": null, "raman_active": true, "kinetic_energy": "O 87%", "motion": "stretches Ta–O antisymmetrically"}, {"frequency_cm-1": 824, "symmetry": "Bu", "relative_intensity": null, "raman_active": false, "kinetic_energy": "O 100%", "motion": "stretches Ta–O symmetrically"}, {"frequency_cm-1": 827, "symmetry": "Ag", "relative_intensity": null, "raman_active": true, "kinetic_energy": "O 100%", "motion": "stretches Ta–O symmetrically"}]}, "ground_state": {"method": "r²SCAN", "program": "dft", "energy_above_hull_meV_per_atom": 13, "magnetic_order": "none"}, "notes_on_the_results": {"notes": ["The Born charges, as means over directions and each element's atoms, are 4.51 for La, 4.96 for Ta and −2.37 for O. A line's dipole needn't follow from the mean Born charges, since their principal values run from −3.82 to −1.37 for O.", "The remaining notes are on the crystal's structure and ground state.", "The crystal lies 13 meV per atom above another structure of this formula, a measured one (COD 1528966) in space group P2_1/c."]}, "run_times": {"this_property": ["r²SCAN DFPT Γ-point phonons, permittivity and Born charges with their ground state (12 atoms, 75 k-points, further k-points of its own for the field's response): 21 s on 16 vCPUs (Intel Xeon)."]}}